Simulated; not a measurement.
{"formula": "YSc2PtGa3Ge2", "space_group": "Amm2", "property": "Bader charges", "method": {"name": "r²SCAN, with Bader's analysis of the density", "program": "our DFT code", "known_error": "In our tests on over 100 crystals, our DFT code's and VASP's mean charges of an element differed by 0.01 e in the median, and by about 0.3 e at most, in perchlorates, where our DFT code's match a calculation with all the electrons."}, "notes": ["Sites are numbered by element in the order of the structure's list, and are given only where an element's atoms differ by 0.05 e or more.", "A Bader charge is not an oxidation state: in a salt it's usually smaller, and in an alloy it also counts how the atoms share the space.", "Our own script averages the atoms' charges, and gives any maximum of the density on a bond between two like atoms of a non-metal or metalloid to those atoms.", "Electrons between the atoms, as in an electride, count as an atom's unless the density has a maximum there.", "The values leave out spin–orbit coupling."], "values": {"mean_charges_e": {"Y": 1.61, "Sc": 1.52, "Pt": -1.73, "Ga": 0.02, "Ge": -1.5}, "charges_of_unlike_sites_e": {"Ga1": 0.08, "Ga2": 0.0}, "mean_basin_volumes_Å3": {"Y": 15.3, "Sc": 11.9, "Pt": 24.6, "Ga": 16.8, "Ge": 25.3}}, "structure": {"cell": {"a": 4.105, "b": 12.037, "c": 6.661}, "sites": [["Y", "2a", 0, 0, 0], ["Sc", "4d", 0, 0.208, 0.3809], ["Pt", "2a", 0, 0, 0.5644], ["Ga", "2b", 0.5, 0, 0.3336], ["Ga", "4e", 0.5, 0.1194, 0.6953], ["Ge", "4e", 0.5, 0.1736, 0.0844]], "relaxed_in": "r²SCAN", "starting_structure": "a calculated one from the Open Quantum Materials Database"}, "ground_state": {"method": "r²SCAN", "program": "our DFT code", "energy_above_hull_meV_per_atom": 11, "magnetic_order": "none"}, "run_times": {"this_property": ["Our DFT code, r²SCAN single point with Bader charges (9 atoms, 540 k-points): 53 s on 4 vCPUs (AMD EPYC)."]}}